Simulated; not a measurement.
{"formula": "Sc2HfCu4Ge4", "space_group": "Immm", "property": "plasma frequency and Fermi velocity", "method": {"name": "r²SCAN", "program": "The DFT code and BoltzTraP2 26.3.1", "known_error": "In our tests on 28 metals, its plasma frequencies missed the measured ones by 13% in the median and were mostly too high, most of all in the magnets Fe and FeSn, at 1.7 and 2.6 times the measured."}, "notes": ["BoltzTraP2 interpolated the bands from 1483 irreducible k-points. The sums over the Fermi surface are at 300 K, without spin–orbit coupling. The plasma frequency is Drude's, unscreened. All electrons are taken to have one mean free path λ, which isn't calculated. Correlations that make electrons heavier are left out."], "structure": {"cell": {"a": 4.004, "b": 6.491, "c": 13.182}, "sites": [["Sc", "4i", 0, 0, 0.3739], ["Hf", "2b", 0, 0.5, 0.5], ["Cu", "8l", 0, 0.1929, 0.1724], ["Ge", "4g", 0, 0.3023, 0], ["Ge", "4j", 0.5, 0, 0.2166]], "relaxed_in": "r²SCAN", "starting_structure": "a calculated one from the Open Quantum Materials Database"}, "values": {"plasma_frequency_eV": 3.29, "rms_fermi_velocity_1e5_m_per_s": 4.93, "resistivity_times_mean_free_path_1e-16_ohm_m2": 25.4, "lowest_plasma_frequency_eV": 2.51, "highest_plasma_frequency_eV": 3.68, "resistivity_times_mean_free_path_along_best_axis_1e-16_ohm_m2": 21.1, "resistivity_times_mean_free_path_along_worst_axis_1e-16_ohm_m2": 36.0}, "ground_state": {"method": "r²SCAN", "program": "dft", "energy_above_hull_meV_per_atom": 8, "magnetic_order": "none"}, "notes_on_the_results": {"notes": ["The plasma frequency is 3.68 eV along b, 3.55 along a and 2.51 along c, with a root mean square of 3.29. On their own k-mesh, these sums have 0.27 states per eV and atom at the Fermi level.", "The resistivity times λ is 21.1 × 10⁻¹⁶ Ω m² along b, 23.2 along a and 36.0 along c, with a harmonic mean of 25.4."]}, "run_times": {"this_property": ["r²SCAN single point with band energies, 8 runs (11 atoms, 240 k-points): from 9 s (bands at 77 k-points) to 29 s (bands at 742 k-points) on 16 vCPUs (AMD EPYC), summing to 2.4 min.", "BoltzTraP2, band interpolation and Boltzmann transport, 4 runs (11 atoms, 4 bands): from 4 s (77 irreducible k-points) to 10 s (1,483 irreducible k-points) on 4 vCPUs (AMD EPYC), summing to 24 s.", "Together these used 40 vCPU-minutes."]}}